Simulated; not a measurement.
{"material": "La(001) on BN(0001) (layered boron nitride structure)", "family": "metal films on ceramics with which they would react", "design": {"metal": "La(001)", "substrate": "hBN(0001)"}, "interface": "La(001) on BN(0001) (layered boron nitride structure)", "metal_structure": "fcc", "model": "A clean film on a clean face, at 0 K. It is strained to a common cell with at least six of its atoms to a layer, and never to a smaller one or a multiple of that, even where the two lattices match, so it usually meets the face at many different sites. The work of adhesion is the work to part them, or twice the metal's surface energy if that is less. The contact angle follows from it by the Young–Dupré equation.", "method": "r²SCAN+rVV10 with PAW at 450 eV, in the DFT code. The learned potential PET-MAD searched for the face's reconstruction and the film's placing, and DFT relaxed the lowest that it found, with the ceramic's lower half held and the film's outer layers rigid. There is no dipole correction. Each material's crystal and surface energy, and an insulator's band edges, were calculated once beforehand, and aren't among this design's timed runs.", "check_against_measurements": {"summary": "This method failed its check. On 45 pairs that would react, changes in the work of adhesion were 1.3 J/m² from those of liquid drops, mostly read at second hand, where 0.45 was allowed and predicting none gives 0.94. Under half of the large changes had the right sign. The drops' works were divided by 0.78, for temperature. A real drop lies on the products of its reaction, while this film lies on the unreacted crystal. The angle was not scored, and the height and any barrier are unchecked.", "properties": {}}, "work_of_adhesion_J_per_m2": 0.36, "work_to_part_J_per_m2": 0.36, "work_to_part_before_sides_relax_J_per_m2": 0.37, "work_to_part_by_PET_MAD_J_per_m2": 0.04, "given_back_as_sides_relax_J_per_m2": {"film": 0.0, "ceramic": 0.02}, "contact_angle_degrees": 125, "metal_surface_energy_J_per_m2": 0.84, "ceramic_surface_energy_mean_of_both_faces_J_per_m2": 0.2, "first_layer_above_highest_ceramic_atom_angstrom": 3.34, "first_layer_to_nearest_ceramic_atom": {"La–B": {"least_angstrom": 3.45, "mean_angstrom": 3.55, "film_atoms": 6, "film_atoms_near_the_least": 6, "near_means_within_angstrom": 0.35}, "La–N": {"least_angstrom": 3.34, "mean_angstrom": 3.49, "film_atoms": 6, "film_atoms_near_the_least": 6, "near_means_within_angstrom": 0.35}}, "in_the_top_angstrom_of_a_cell_of_the_bare_face": "1 N and 1 B", "area_angstrom2": 81.2, "film_principal_strains": [0.0141, -0.0242], "angle_as_laid_between_film_shortest_in_plane_bond_and_face_shortest_repeat_degrees": 0.0, "k_mesh": [4, 3, 1], "electron_barrier_with_HSE06_edges_eV": 1.11, "ceramic_HSE06_gap_on_its_mesh_eV": 5.73, "barrier_range_over_the_middle_atoms_eV": 0.1, "barrier_definition": "The bulk's HSE06 conduction edge, lined up on the electrostatic potential at the slab's middle atoms, less the slab's r²SCAN+rVV10 Fermi level. The range is the span of those atoms' line-ups. That span is between single sites of a thin, relaxed slab, and isn't the mean's error. In 173 test designs the innermost atoms alone moved the mean by at most about 0.25 eV.", "bulk_HSE06_and_r2SCAN_edges_seconds_on_16_CPUs": 17, "structure_relaxed_by_PET_MAD": {"cell_angstrom": [[-7.502, 0.0, 0.0], [3.751, -10.828, 0.0], [0.0, 0.0, 34.376]], "elements": ["B", "B", "B", "B", "B", "B", "B", "B", "B", "B", "B", "B", "B", "B", "B", "N", "N", "N", "N", "N", "N", "N", "N", "N", "N", "N", "N", "N", "N", "N", "B", "B", "B", "B", "B", "B", "B", "B", "B", "B", "B", "B", "B", "B", "B", "N", "N", "N", "N", "N", "N", "N", "N", "N", "N", "N", "N", "N", "N", "N", "B", "B", "B", "B", "B", "B", "B", "B", "B", "B", "B", "B", "B", "B", "B", "N", "N", "N", "N", "N", "N", "N", "N", "N", "N", "N", "N", "N", "N", "N", "B", "B", "B", "B", "B", "B", "B", "B", "B", "B", "B", "B", "B", "B", "B", "N", "N", "N", "N", "N", "N", "N", "N", "N", "N", "N", "N", "N", "N", "N", "La", "La", "La", "La", "La", "La", "La", "La", "La", "La", "La", "La", "La", "La", "La", "La", "La", "La", "La", "La", "La", "La", "La", "La"], "positions_angstrom": [[-1.24, -7.936, 5.502], [-2.49, -5.77, 5.502], [-3.741, -3.605, 5.502], [-4.991, -1.439, 5.502], [1.26, -7.936, 5.502], [0.01, -5.77, 5.502], [-1.24, -3.605, 5.502], [-2.49, -1.439, 5.502], [0.01, -10.101, 5.502], [-3.741, -7.936, 5.502], [-4.991, -5.77, 5.502], [-6.241, -3.605, 5.502], [0.01, -1.439, 5.502], [2.511, -10.101, 5.502], [-2.49, -10.101, 5.502], [-2.49, -7.214, 5.5], [-3.74, -5.048, 5.5], [-4.991, -2.883, 5.5], [-6.241, -0.718, 5.5], [0.01, -7.214, 5.5], [-1.24, -5.048, 5.5], [-2.49, -2.883, 5.5], [-3.741, -0.718, 5.5], [-1.24, -9.38, 5.5], [-4.991, -7.214, 5.5], [1.26, -5.048, 5.5], [0.01, -2.883, 5.5], [-1.24, -0.718, 5.5], [1.26, -9.38, 5.5], [-3.74, -9.38, 5.5], [-2.5, -7.218, 8.813], [-3.751, -5.053, 8.813], [-5.001, -2.887, 8.813], [-6.251, -0.722, 8.813], [0.0, -7.218, 8.813], [-1.25, -5.053, 8.813], [-2.5, -2.887, 8.813], [-3.751, -0.722, 8.813], [-1.25, -9.384, 8.813], [2.5, -7.218, 8.813], [1.25, -5.053, 8.813], [0.0, -2.887, 8.813], [-1.25, -0.722, 8.813], [1.25, -9.384, 8.813], [-3.751, -9.384, 8.813], [-1.25, -7.94, 8.813], [-2.5, -5.775, 8.813], [-3.751, -3.609, 8.813], [-5.001, -1.444, 8.813], [1.25, -7.94, 8.813], [0.0, -5.775, 8.813], [-1.25, -3.609, 8.813], [-2.5, -1.444, 8.813], [0.0, -10.106, 8.813], [-3.751, -7.94, 8.813], [-5.001, -5.775, 8.813], [1.25, -3.609, 8.813], [0.0, -1.444, 8.813], [2.501, -10.106, 8.813], [-2.5, -10.106, 8.813], [-1.23, -7.94, 12.697], [-2.481, -5.775, 12.691], [-3.731, -3.609, 12.692], [-4.981, -1.444, 12.694], [1.27, -7.94, 12.696], [0.02, -5.775, 12.691], [-1.23, -3.609, 12.692], [-2.481, -1.444, 12.695], [0.02, -10.106, 12.7], [-3.731, -7.94, 12.698], [-4.981, -5.774, 12.69], [1.27, -3.609, 12.692], [0.02, -1.444, 12.695], [2.52, -10.106, 12.7], [-2.481, -10.106, 12.699], [-2.481, -7.218, 12.694], [-3.731, -5.053, 12.689], [-4.981, -2.887, 12.692], [-6.232, -0.722, 12.697], [0.02, -7.218, 12.693], [-1.231, -5.053, 12.69], [-2.481, -2.887, 12.693], [-3.731, -0.722, 12.697], [-1.231, -9.384, 12.7], [2.52, -7.218, 12.694], [1.27, -5.053, 12.689], [0.02, -2.887, 12.692], [-1.231, -0.722, 12.698], [1.27, -9.384, 12.7], [-3.731, -9.384, 12.701], [-2.419, -7.234, 16.197], [-3.669, -5.068, 16.141], [-4.92, -2.906, 16.114], [-6.17, -0.738, 16.16], [0.079, -7.231, 16.22], [-1.169, -5.067, 16.141], [-2.42, -2.905, 16.14], [-3.67, -0.742, 16.196], [-1.169, -9.398, 16.206], [2.585, -7.234, 16.205], [1.331, -5.069, 16.144], [0.083, -2.905, 16.123], [-1.168, -0.741, 16.189], [1.332, -9.401, 16.253], [-3.666, -9.399, 16.217], [-1.168, -7.955, 16.219], [-2.419, -5.79, 16.165], [-3.67, -3.626, 16.116], [-4.92, -1.46, 16.142], [1.332, -7.956, 16.255], [0.08, -5.79, 16.177], [-1.169, -3.624, 16.133], [-2.419, -1.46, 16.186], [0.081, -10.123, 16.243], [-3.669, -7.957, 16.208], [-4.92, -5.792, 16.152], [1.332, -3.627, 16.104], [0.081, -1.46, 16.156], [2.583, -10.122, 16.247], [-2.419, -10.121, 16.179], [-5.121, -5.876, 20.913], [-5.992, -9.455, 20.47], [-4.847, -13.101, 20.795], [-8.76, -6.146, 20.86], [-2.107, -9.601, 20.916], [-1.025, -12.839, 20.933], [-2.994, -4.161, 23.245], [-3.781, -7.694, 23.202], [-3.538, -11.232, 23.252], [-6.773, -4.045, 23.251], [-7.45, -7.648, 23.261], [-7.197, -11.342, 23.276], [-5.28, -5.88, 26.261], [-5.28, -9.489, 26.261], [-5.28, -13.098, 26.261], [-9.031, -5.88, 26.261], [-1.53, -9.489, 26.261], [-1.53, -13.098, 26.261], [-3.405, -4.075, 28.876], [-3.405, -7.684, 28.876], [-3.405, -11.293, 28.876], [-7.156, -4.075, 28.876], [-7.156, -7.684, 28.876], [-7.156, -11.293, 28.876]]}, "structure_relaxed_by_DFT": {"cell_angstrom": [[-7.502, 0.0, 0.0], [3.751, -10.828, 0.0], [0.0, 0.0, 34.376]], "elements": ["B", "B", "B", "B", "B", "B", "B", "B", "B", "B", "B", "B", "B", "B", "B", "N", "N", "N", "N", "N", "N", "N", "N", "N", "N", "N", "N", "N", "N", "N", "B", "B", "B", "B", "B", "B", "B", "B", "B", "B", "B", "B", "B", "B", "B", "N", "N", "N", "N", "N", "N", "N", "N", "N", "N", "N", "N", "N", "N", "N", "B", "B", "B", "B", "B", "B", "B", "B", "B", "B", "B", "B", "B", "B", "B", "N", "N", "N", "N", "N", "N", "N", "N", "N", "N", "N", "N", "N", "N", "N", "B", "B", "B", "B", "B", "B", "B", "B", "B", "B", "B", "B", "B", "B", "B", "N", "N", "N", "N", "N", "N", "N", "N", "N", "N", "N", "N", "N", "N", "N", "La", "La", "La", "La", "La", "La", "La", "La", "La", "La", "La", "La", "La", "La", "La", "La", "La", "La", "La", "La", "La", "La", "La", "La"], "positions_angstrom": [[-1.24, -7.936, 5.502], [-2.49, -5.77, 5.502], [-3.741, -3.605, 5.502], [-4.991, -1.439, 5.502], [1.26, -7.936, 5.502], [0.01, -5.77, 5.502], [-1.24, -3.605, 5.502], [-2.49, -1.439, 5.502], [0.01, -10.101, 5.502], [-3.741, -7.936, 5.502], [-4.991, -5.77, 5.502], [-6.241, -3.605, 5.502], [0.01, -1.439, 5.502], [2.511, -10.101, 5.502], [-2.49, -10.101, 5.502], [-2.49, -7.214, 5.5], [-3.74, -5.048, 5.5], [-4.991, -2.883, 5.5], [-6.241, -0.718, 5.5], [0.01, -7.214, 5.5], [-1.24, -5.048, 5.5], [-2.49, -2.883, 5.5], [-3.741, -0.718, 5.5], [-1.24, -9.38, 5.5], [-4.991, -7.214, 5.5], [1.26, -5.048, 5.5], [0.01, -2.883, 5.5], [-1.24, -0.718, 5.5], [1.26, -9.38, 5.5], [-3.74, -9.38, 5.5], [-2.5, -7.218, 8.813], [-3.751, -5.053, 8.813], [-5.001, -2.887, 8.813], [-6.251, -0.722, 8.813], [0.0, -7.218, 8.813], [-1.25, -5.053, 8.813], [-2.5, -2.887, 8.813], [-3.751, -0.722, 8.813], [-1.25, -9.384, 8.813], [2.5, -7.218, 8.813], [1.25, -5.053, 8.813], [0.0, -2.887, 8.813], [-1.25, -0.722, 8.813], [1.25, -9.384, 8.813], [-3.751, -9.384, 8.813], [-1.25, -7.94, 8.813], [-2.5, -5.775, 8.813], [-3.751, -3.609, 8.813], [-5.001, -1.444, 8.813], [1.25, -7.94, 8.813], [0.0, -5.775, 8.813], [-1.25, -3.609, 8.813], [-2.5, -1.444, 8.813], [0.0, -10.106, 8.813], [-3.751, -7.94, 8.813], [-5.001, -5.775, 8.813], [1.25, -3.609, 8.813], [0.0, -1.444, 8.813], [2.501, -10.106, 8.813], [-2.5, -10.106, 8.813], [-1.241, -7.95, 12.134], [-2.492, -5.785, 12.132], [-3.742, -3.619, 12.138], [-4.992, -1.454, 12.141], [1.259, -7.95, 12.135], [0.009, -5.785, 12.131], [-1.241, -3.619, 12.135], [-2.492, -1.454, 12.141], [0.009, -10.116, 12.142], [-3.742, -7.95, 12.137], [-4.992, -5.785, 12.131], [1.259, -3.619, 12.136], [0.009, -1.454, 12.141], [2.51, -10.116, 12.141], [-2.492, -10.116, 12.141], [-2.492, -7.229, 12.133], [-3.742, -5.063, 12.135], [-4.992, -2.898, 12.139], [-6.242, -0.732, 12.144], [0.009, -7.229, 12.132], [-1.241, -5.063, 12.134], [-2.491, -2.898, 12.139], [-3.742, -0.732, 12.144], [-1.241, -9.394, 12.141], [2.51, -7.229, 12.134], [1.259, -5.063, 12.134], [0.009, -2.898, 12.138], [-1.241, -0.732, 12.145], [1.259, -9.394, 12.141], [-3.742, -9.394, 12.141], [-2.49, -7.23, 15.429], [-3.736, -5.057, 15.463], [-4.987, -2.9, 15.432], [-6.24, -0.731, 15.504], [0.014, -7.229, 15.434], [-1.236, -5.059, 15.435], [-2.49, -2.898, 15.435], [-3.735, -0.73, 15.507], [-1.235, -9.392, 15.422], [2.515, -7.231, 15.431], [1.26, -5.058, 15.453], [0.015, -2.896, 15.443], [-1.236, -0.73, 15.492], [1.26, -9.39, 15.435], [-3.735, -9.388, 15.445], [-1.238, -7.95, 15.419], [-2.485, -5.784, 15.458], [-3.737, -3.617, 15.392], [-4.988, -1.456, 15.515], [1.264, -7.949, 15.397], [0.012, -5.784, 15.438], [-1.237, -3.616, 15.436], [-2.485, -1.455, 15.482], [0.013, -10.114, 15.443], [-3.738, -7.949, 15.377], [-4.989, -5.783, 15.5], [1.264, -3.617, 15.411], [0.013, -1.454, 15.465], [2.513, -10.11, 15.494], [-2.485, -10.113, 15.463], [-5.204, -5.902, 18.827], [-5.229, -9.514, 18.84], [-5.187, -13.096, 18.822], [-8.991, -5.921, 18.869], [-1.502, -9.52, 18.857], [-1.423, -13.096, 18.886], [-3.362, -4.13, 21.383], [-3.332, -7.736, 21.35], [-3.365, -11.297, 21.36], [-7.112, -4.07, 21.301], [-7.101, -7.683, 21.348], [-7.115, -11.296, 21.396], [-5.23, -5.885, 23.869], [-5.23, -9.494, 23.869], [-5.23, -13.103, 23.869], [-8.981, -5.885, 23.869], [-1.479, -9.494, 23.869], [-1.479, -13.103, 23.869], [-3.355, -4.08, 26.484], [-3.355, -7.69, 26.484], [-3.355, -11.299, 26.484], [-7.106, -4.08, 26.484], [-7.106, -7.69, 26.484], [-7.106, -11.299, 26.484]]}, "notes_on_the_results": {"warnings": ["By PET-MAD's energies of known phases, these two would react, by 0.38 eV an atom. This is their contact before any new phase has grown."]}, "run_times": ["search of a film's placings with PET-MAD (144 atoms): 280 s on 16 vCPUs (AMD EPYC).", "r²SCAN+rVV10 relaxation of a slab, 6 runs (24 to 144 atoms): 43 to 4,866 s each on 16 vCPUs (AMD EPYC, Intel Xeon).", "r²SCAN+rVV10 levels of a slab (144 atoms): 112 s on 16 vCPUs (Intel Xeon)."]}